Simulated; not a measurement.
{"formula": "La2MnAgAs2O2", "space_group": "P-4m2", "property": "pair of antisites", "of": {"defect": "Ag and Mn on each other's sites", "charge": 0}, "method": {"name": "r²SCAN supercell, relaxed in a fixed cell", "program": "dft", "known_error": "It wasn't checked against measurement; in our tests larger cells changed it by up to 0.52 eV, and may change it by more where the two atoms aren't neighbours or leave their sites."}, "notes": ["The remaining notes are on the crystal's structure and ground state.", "r²SCAN can give a metal moments that are too large, or that the real one lacks, and can choose the wrong order."], "caution": "Some of these results are doubtful; see the notes after them.", "structure": {"cell": {"a": 4.142, "c": 9.135}, "sites": [["La", "2g", 0, 0.5, 0.3696], ["Mn", "1a", 0, 0, 0], ["Ag", "1b", 0.5, 0.5, 0], ["As", "2g", 0, 0.5, 0.8268], ["O", "1c", 0.5, 0.5, 0.5], ["O", "1d", 0, 0, 0.5]], "relaxed_in": "r²SCAN", "starting_structure": "a calculated one from the Open Quantum Materials Database"}, "values": {"energy_to_exchange_two_nearby_atoms_eV": -0.22}, "ground_state": {"method": "r²SCAN", "program": "dft", "energy_above_hull_meV_per_atom": 36, "magnetic_order": "ferromagnetic"}, "notes_on_the_results": {"notes": ["Two nearby atoms of unlike elements, from among Ag, As, La and Mn, were exchanged in a ferromagnetic supercell of 48 atoms that repeats every 9.3 Å, and all atoms were relaxed in the fixed cell.", "The cheapest pair is Ag–Mn (2.93 Å), whose exchange takes −0.22 eV. Since that is below zero, the crystal is lower with some atoms exchanged than in this order.", "The mean distance to the atoms that were nearest to each site goes from 2.61 to 2.53 Å with Mn on Ag's site (4 As) and from 2.61 to 2.76 Å with Ag on Mn's site (4 As).", "The exchanged atoms' moments: Mn −3.8 μB, against +4.0 on its own site. Each is counted in a sphere whose size follows the atom's shortest bond, so part of a change can come from that. It changes the crystal's net moment by −9.48 μB.", "A learned potential (PET-OMat) gave DFT its first guess, and found no other low minimum by pushing the atoms around this pair, leaving aside any in which it goes back. Further pairs were relaxed only with that potential, which puts Ag–As (2.61 Å), As–Mn (2.61 Å), La–Mn (3.96 Å) and 2 more higher, though it can misrank them."]}, "run_times": {"this_property": ["The learned potential PET-OMat, relaxations of a supercell with an antisite pair (48 atoms, 6 defect positions): 32 s on 16 vCPUs (AMD EPYC).", "r²SCAN relaxation in a fixed cell, 3 runs (48 atoms, 18 k-points, spin-polarised): from 1.7 min (4 steps) to 2.2 min (6 steps) on 16 vCPUs (AMD EPYC), summing to 6.0 min.", "r²SCAN single point, 5 runs (spin-polarised): from 68 s (8 atoms, 1,008 k-points) to 9.5 min (48 atoms, 168 k-points) on 16 vCPUs (AMD EPYC), summing to 14 min.", "r²SCAN single point (8 atoms, 108 k-points, spin-polarised): 36 s on 4 vCPUs (Intel Xeon).", "Together these used 5.6 vCPU-hours.", "Its runs, timed or not, include those on the perfect crystal."]}}